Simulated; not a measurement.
{"fragment": "C", "formula": "C", "face": "W(110)", "about": "Part of a network of reactions for the thermal atomic layer deposition of W on itself. The slab was cut from the crystal at rev-vdW-DF2's lattice (a = 3.172 Å), and is 6.7 Å thick, with its lowest 50% of atoms held. In rev-vdW-DF2's tests of this slab with Cl, CO and an adatom, a finer k-mesh than the energies' moved an energy of adsorption by up to 0.04 eV (2.1%), a wider cell (where the site was the same) by 0.010 eV (0.5%), and more held layers by 0.02 eV (0.8%), where the percentages are of those energies' mean size.", "method": "Plane-wave PAW DFT. rev-vdW-DF2 made the structures and vibrations, from starts that learned potentials proposed, and r²SCAN+rVV10, optB88-vdW and RPBE are single points on those structures. optB88-vdW is close kin to rev-vdW-DF2, so their agreement shows little, and RPBE has no dispersion, so it binds large fragments too weakly. A star marks what is adsorbed. Each fragment is alone in its cell on a clean face, where a film that grows is crowded and rough. Energies are electronic, with no zero-point energy unless they say so. The slab is W64, with its lowest 32 atoms held, in a cell of 1.14 nm² by 20 Å, with a dipole correction. Its k-mesh is 3×3 for structures and 3×3 for energies, which are extrapolated from a Gaussian smearing of 0.2 eV. Each energy had a search for lower electronic states. rev-vdW-DF2's also tested for a magnet, and the other methods have spin only where it found one. Free molecules and solids were relaxed in rev-vdW-DF2 too, in cells and meshes of their own, and each method has one cutoff for them and the slab. Atoms count as bonded within 1.22 times the sum of their covalent radii plus 0.1 Å, and hollows of different stacking aren't told apart. Wavenumbers are with the slab held still, so by the reduced mass the stretch of a bond to one of its atoms is too low, by up to about half where that atom is much the lighter.", "search": "The learned potential PET-MAD relaxed 32 starts, which were made by docking it at random sites. Another learned potential relaxed 48 more starts. DFT relaxed 2 of the proposed structures.", "known_errors": ["Against 9 binding energies of H, O and small molecules on Ru, Rh and Ir, derived from measurements, the mean absolute error was 0.33 eV (29% of the mean size) in rev-vdW-DF2, 0.49 (43%) in r²SCAN+rVV10, 0.33 (29%) in optB88-vdW and 0.29 (25%) in RPBE. In rev-vdW-DF2, all of them were too strong. RPBE's error is mostly that of NH₃ and two alkanes, which it binds too weakly or not at all. In rev-vdW-DF2, 7 differences between them of over 0.2 eV (0.61 on average) were 25% off, and 100% had the right sign. So rev-vdW-DF2 missed our pass mark (0.2 eV and 25%, with differences under 50% off and 85% right in sign). Trends between faces are barely tested. No measured case had a halogen, a precursor or a large ligand, or was on Mo or a compound.", "A random 75 early fragments were searched again, about three times as hard and from another seed. In rev-vdW-DF2 that found a state over 0.1 eV lower (3% of a mean formation energy) in 6 of them, by at most 0.8 eV. The larger ones among them had had about 50 to 65 starts on PET-MAD, where later ones have 112."], "formation_energy_eV": {"reaction": "CH4(g) → C* + 2 H2(g)", "rev-vdW-DF2": 0.72, "r²SCAN+rVV10": 0.68, "optB88-vdW": 0.8, "RPBE": 1.11, "range": "0.43 eV, 52% of their mean size (0.12 eV without RPBE)", "signs": "agree"}, "in_rev-vdW-DF2": {"bonded": "C to 5 W", "bonds_to_the_slab_Å": {"C1–W(s)": [2.0, 2.0, 2.2, 2.2, 2.59]}, "bader_charge_e": -1.44, "work_function_eV": {"clean": 5.02, "with_it": 5.04}, "d_band_centre_of_the_bonded_atoms_when_clean_eV": -0.06, "largest_move_of_a_slab_atom_Å": 0.37, "wavenumbers_cm-1": "308 522 825", "structure_Å": "C1 0.00 0.00 0.44; W(s) 0.00 0.00 -2.15; W(s) -1.13 -1.60 0.04; W(s) -1.76 1.25 0.00; W(s) 1.76 -1.25 0.00; W(s) 1.13 1.60 0.04"}, "run_times": ["a search for a fragment's poses with the learned potential PET-MAD (65 atoms): 51 s on 16 vCPUs (Intel Xeon).", "relaxations with a learned potential, and not DFT (65 atoms): 5 s on one shared H100.", "rev-vdW-DF2 relaxation of a slab, 3 runs (64 to 65 atoms): 78 to 259 s each on 16 vCPUs (AMD EPYC, Intel Xeon).", "rev-vdW-DF2 single point on a slab, with a search for lower electronic states, 3 runs (64 to 65 atoms): 62 to 666 s each on 16 vCPUs (AMD EPYC, Intel Xeon).", "r²SCAN+rVV10 single point on a slab, with a search for lower electronic states, 2 runs (64 to 65 atoms): 124 to 130 s each on 16 vCPUs (AMD EPYC).", "optB88-vdW single point on a slab, with a search for lower electronic states, 2 runs (64 to 65 atoms): 41 to 53 s each on 16 vCPUs (AMD EPYC, Intel Xeon).", "RPBE single point on a slab, with a search for lower electronic states, 2 runs (64 to 65 atoms): 32 to 43 s each on 16 vCPUs (Intel Xeon).", "rev-vdW-DF2 force constants of an adsorbate by finite differences in the DFT code (65 atoms): 184 s on 16 vCPUs (AMD EPYC)."]}